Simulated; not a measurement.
{"formula": "Nb2VRu5B2", "space_group": "P4/mbm", "property": "electric field gradients and quadrupole couplings", "method": {"name": "r²SCAN", "program": "dft", "known_error": "In our tests on 74 crystals, 83 quadrupole couplings of various elements lay typically 10% from the measured ones, and within 25% four times in five, though small ones can be far off."}, "notes": ["The gradients are for atoms at rest. Vzz is the tensor's principal value of largest size. A coupling is the size of eQVzz/h, for the isotope's tabulated quadrupole moment Q (Stone, IAEA, INDC(NDS)-0833, 2021). A site's number counts its element's sites in the structure's order."], "caution": "Some of these results are doubtful; see the notes after them.", "values": {"sites": {"Nb": {"Vzz_1e21_V_per_m2": -5.32, "asymmetry": 0.92, "isotope": "93Nb", "quadrupole_coupling_size_MHz": 41.1, "highest_NQR_line_MHz": 6.36}, "V": {"Vzz_1e21_V_per_m2": -1.3, "asymmetry": 0.0, "isotope": "51V", "quadrupole_coupling_size_MHz": 1.64, "highest_NQR_line_MHz": 0.351}, "Ru1": {"Vzz_1e21_V_per_m2": 4.91, "asymmetry": 0.85, "isotope": "101Ru", "quadrupole_coupling_size_MHz": 54.6, "highest_NQR_line_MHz": 14.8}, "Ru2": {"Vzz_1e21_V_per_m2": -3.65, "asymmetry": 0.06, "isotope": "101Ru", "quadrupole_coupling_size_MHz": 40.6, "highest_NQR_line_MHz": 12.2}, "B": {"Vzz_1e21_V_per_m2": -0.08, "asymmetry": 0.22, "Vzz_axis": "along c", "isotope": "11B", "quadrupole_coupling_size_MHz": 0.083, "highest_NQR_line_MHz": 0.042}}}, "structure": {"cell": {"a": 9.284, "c": 2.953}, "sites": [["Nb", "4g", 0.1767, 0.6767, 0], ["V", "2a", 0, 0, 0], ["Ru", "2c", 0, 0.5, 0.5], ["Ru", "8j", 0.0698, 0.2133, 0.5], ["B", "4g", 0.3766, 0.8766, 0]], "relaxed_in": "r²SCAN", "starting_structure": "a calculated one from the Alexandria database"}, "ground_state": {"method": "r²SCAN", "program": "dft", "energy_above_hull_meV_per_atom": 0, "magnetic_order": "none"}, "notes_on_the_results": {"notes": ["By Löwdin's projections, B's p orbital along the axis of Vzz holds 0.85 electrons, and the two across it 0.90 each on average. These counts move charge from anions to cations, so they compare only between sites with like neighbours, and to about 0.03 electron. In our tests an imbalance of under 0.2 electron followed the gradient poorly.", "At Nb, V, Ru1 and Ru2, a coarser mesh of k-points may change the gradient by up to a quarter, or by 0.04 × 10²¹ V/m² where it is small.", "Where the asymmetry is near 1, Vzz's sign and axis say little."]}, "run_times": {"this_property": ["r²SCAN single point with electric field gradients, 2 runs (20 atoms): 14 s (352 k-points) and 17 s (700 k-points) on 16 vCPUs (AMD EPYC).", "r²SCAN single point (20 atoms, 352 k-points): 15 s on 16 vCPUs (AMD EPYC).", "Together these used 12 vCPU-minutes."]}}